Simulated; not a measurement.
{"kind": "the pinning of a ferroelectric domain wall by a point defect", "material": "HfO₂", "phase": "the polar orthorhombic phase (Pca2₁), with its long axis a, its polar and spacer layers of oxygen stacked along b, and its polar axis c. Its non-polar parent is taken as the cubic fluorite", "condition": "a bulk crystal strained across its polar axis, by +1% in both directions, with c relaxed, as in a film", "wall": "180° wall on (010), with the tetragonal pattern kept and the polar layers in register", "domains": "B is A under the operation (−a,b,−c) about a cation's site of the cubic fluorite. The tetragonal pattern is the oxygen columns' alternating shift along a.", "route": "As the wall moves, each oxygen stays within its own tetrahedron of cations.", "defect": "Zr in place of Hf, neutral", "site": "at (0, 0, 0) of the non-polar parent's cell", "method": "Plane-wave PAW DFT at 0 K, with no applied field and no zero-point energy, in our DFT code, whose builds are named with the runs below. The main method is r²SCAN+rVV10, on whose forces the structures were relaxed. The periodic cell has 216 sites and two walls, and is 46 Å long. Its vectors are held at the clean cell's, midway through a step. The defect repeats every 7.3 Å along the wall, one to 53 Å², and every energy is for that area. One wall was put at 4 places, 5.1 Å apart. At each, the defect began on its own site, wherever the switching had carried that, and its diffusion wasn't searched. Deep in a domain the defect lies 14.0 Å or more from either wall. Each time DFT relaxed it, the learned potential PET-MAD then relaxed 11 shaken copies, and DFT tried the lowest other forms that it found, and those from the wall's other places, if any. PET-MAD also relaxed up to 10 starts each time with one nearby oxygen moved by about 1 Å. DFT tried up to three low forms from those, and any like forms from the other places, short of a hop, which lowered none of the structures. A wall's stated distance leaves out any slide or lean of under a fifth of a step. At its lowest place, the host's moves and any empty site count from a clean cell whose wall lies only about there, which can shift them by 0.1 Å or more. A climbing elastic band joins each place to the next. It began on the clean wall's path, and on another too where PET-MAD found a lower one from other orders of the moving rows. The values in r²SCAN, PBEsol, LDA and HSE06 are single points on the main method's structures, stretched to each one's own lattice, which tend to agree better than separate relaxations would. At this wall the LDA can favour the form halfway through a step, where it usually has no point. So its barriers, which count from a band's ends, can lie far under its highest climbs, as they did by 21 to 69% in three alloys that are rich in Zr. Our DFT code's energies are on a shifted 2×2×1 k-mesh, at a cutoff of 540 eV (510 in HSE06). Its search for lower electronic states was on for each of those points, which were closed shells, without spin.", "numerical_checks": "For 55 cases in AlN, GaN and ZnO, a cell of 1.5 or 2 times the area, with longer columns, changed 54 bindings by 0.012 eV on average (7% of their mean size, and 0.15 eV at most, though some under 0.04 eV rose by half or more), and one by 0.22 eV, or 46% (GaN's N vacancy with a charge of +3, which took another form in the wider cell). But the barrier through the defect, less the clean wall's, fell in 46 of the 47 that have one, on average by about 100% of its mean size, and in nine enough to change its sign. For three defects in PbTiO₃, at 2.25 times the area, those two changes were 27% and 87%. For six at HfO₂'s Pbca wall, at twice the area, they were 7% and 104%, and for a charged vacancy the second changed sign. At another of HfO₂'s (010) walls three bindings fell by 8 to 38%, most for a charged vacancy that had held the wall partway through a step. So barriers, and such bindings, hold only for the cell that is named. Other walls of fluorites, and the niobates, hadn't been compared so. In 16 cases VASP's bindings on the same structures differed by 4% on average. Three times as many shaken copies changed none of 15 defects in AlN, HfO₂ and PbTiO₃ by over 1 meV, but shakes can miss a lower form altogether. Only fluorites can have had such starts, and the method says if they did. ", "series": ["The 180° wall on (010), with the tetragonal pattern kept and the polar layers in register, moving so that each oxygen stays within its own tetrahedron of cations, in HfO₂, a bulk crystal strained across its polar axis, by +1% in both directions, with c relaxed, as in a film, with a defect at (0, 0, 0) of the non-polar parent's cell, in a supercell of 216 sites, changing the defect", "The 180° wall on (010), with the tetragonal pattern kept and the polar layers in register, moving so that each oxygen stays within its own tetrahedron of cations, in HfO₂, with Zr in place of Hf, neutral, at (0, 0, 0) of the non-polar parent's cell, changing the biaxial strain"], "lab_check": "No measured wall energy, barrier or binding energy was found for HfO₂ or ZrO₂, so these values are unchecked. Of the first twelve 180° walls calculated in Hf₀.₅Zr₀.₅O₂, the main method's lowest is the one that is locally Pbca, which is the one that has been imaged (PMC8814215). That is a weak test, since earlier calculations agree. A preprint's line scans find more La at two of HfO₂'s walls than in the domains (arXiv:2603.15041), and our mark, set beforehand, was that La paired with a vacancy binds by over 0.05 eV at more than half of the walls. It does so at four of the six that were calculated, one of them by only 0.07 eV, and the other two give no binding, since the vacancy hops. That too is weak, as it tests only a sign, and our rule for telling a hop was settled after those runs.", "frame": "The wall lies in the xy plane, with the domain A above it and B below, and a step moves it upwards, so that B grows. From the non-polar parent, A's cations are shifted against its anions towards +x, and B's towards −x, and at a 90° wall both towards +z as well. A row is a line of atoms along x.", "meanings": "The binding energy is how far the lowest of the wall's places lies below the defect deep in the domain that it prefers. It's about zero or negative for a defect that repels the wall. The highest climb is the largest rise from any place to a later one as the wall passes, where steps beyond those calculated are taken to have the clean barrier.", "binding_energy_eV": {"r²SCAN+rVV10": 0.026, "r²SCAN": 0.023, "PBEsol": 0.021, "LDA": 0.025, "HSE06": 0.018}, "energy_deep_in_B_less_that_deep_in_A_eV": {"r²SCAN+rVV10": 0.0, "r²SCAN": 0.001, "PBEsol": 0.0, "LDA": 0.0, "HSE06": 0.001}, "clean_wall's_barrier_eV": {"r²SCAN+rVV10": 0.315, "r²SCAN": 0.33, "PBEsol": 0.288, "LDA": 0.255, "HSE06": 0.318}, "barrier_of_the_step_through_the_defect_upwards_and_downwards_eV": {"r²SCAN+rVV10": [0.262, 0.291], "r²SCAN": [0.276, 0.301], "PBEsol": [0.244, 0.267], "LDA": [0.211, 0.241], "HSE06": [0.272, 0.287]}, "highest_climb_to_pass_the_defect_upwards_and_downwards_eV": {"r²SCAN+rVV10": [0.341, 0.343], "r²SCAN": [0.354, 0.356], "PBEsol": [0.31, 0.311], "LDA": [0.28, 0.283], "HSE06": [0.337, 0.336]}, "agreement": "The methods agree on the sign of the defect's binding energy to the wall, and span 31% of the largest value. The methods agree on the sign of the barrier of the step through the defect, as the mean of its two directions, less the clean wall's, and span 31% of the largest value. The methods agree on the sign of the highest climb to pass the defect, in the harder direction, less the clean wall's barrier, and span 32% of the largest value.", "as_the_wall_passes": {"states": ["defect deep in A", "wall 8.9 Å below the defect", "top of band 1", "wall 3.8 Å below the defect", "top of band 2", "wall 1.3 Å above the defect", "top of band 3", "wall 6.3 Å above the defect", "defect deep in B"], "energies_eV": {"r²SCAN+rVV10": [0.0, 0.001, 0.318, 0.003, 0.265, -0.026, 0.298, -0.003, 0.0], "r²SCAN": [0.0, 0.001, 0.332, 0.001, 0.278, -0.023, 0.313, -0.003, 0.001], "PBEsol": [0.0, 0.001, 0.289, 0.001, 0.245, -0.021, 0.274, -0.002, 0.0], "LDA": [0.0, 0.001, 0.258, 0.004, 0.216, -0.025, 0.242, -0.003, 0.0], "HSE06": [0.0, 0.001, 0.317, -0.004, 0.268, -0.018, 0.304, -0.002, 0.001]}}, "in_r²SCAN+rVV10": {"clean_wall_energy_mJ_per_m2": 370, "single_domain": {"lattice_Å": {"a": 5.284, "b": 5.068, "c": 5.013}, "tensile_stress_GPa": {"a": 4.7, "b": 4.8, "c": 0.0}, "change_of_polarisation_as_the_wall_passes_by_Berry_phases_µC_per_cm2": 101.3}, "deep_in_A": {"Zr in place of Hf": {"distances_to_the_nearest_counter_ions_Å": [2.04, 2.13, 2.15, 2.15, 2.16, 2.26, 2.27, 3.25], "Bader_charge": 2.7}, "furthest_move_of_a_host_atom": "O, by 0.02 Å"}, "deep_in_B": {"Zr in place of Hf": {"distances_to_the_nearest_counter_ions_Å": [2.04, 2.13, 2.15, 2.15, 2.16, 2.26, 2.26, 3.25], "Bader_charge": 2.69}, "furthest_move_of_a_host_atom": "O, by 0.02 Å"}, "at_the_lowest_of_the_wall's_places": {"Zr in place of Hf": {"distances_to_the_nearest_counter_ions_Å": [2.04, 2.07, 2.11, 2.11, 2.27, 2.28, 2.43, 2.98], "Bader_charge": 2.69}, "furthest_move_of_a_host_atom": "O, by 0.04 Å"}}, "from_the_last_filled_level_to_the_first_empty_one_on_the_k-mesh_deep_in_A_deep_in_B_and_at_the_lowest_place_eV": {"r²SCAN+rVV10": [4.66, 4.66, 4.82], "HSE06": [5.8, 5.8, 5.97], "with_the_walls_and_no_defect": {"r²SCAN+rVV10": 4.83, "HSE06": 5.97}}, "structure_in_r²SCAN+rVV10": {"about": "The atoms within 3.9 Å of the defect at the lowest of the wall's places, in Å from it.", "atoms": ["Zr 0.000 0.000 0.000", "O -0.880 0.838 -1.633", "O -1.340 -0.989 1.236", "O 1.707 -0.675 -1.035", "O 1.169 1.215 1.266", "O -0.819 -1.839 -1.042", "O 1.170 -1.504 1.245", "O -1.344 1.592 1.246", "O 1.619 1.928 -1.597", "Hf 2.339 -0.028 2.477", "Hf -0.173 -2.469 2.471", "Hf 2.495 -2.474 0.006", "Hf -2.509 -2.469 0.002", "O -3.321 -0.669 -1.041", "Hf 2.428 0.223 -2.686", "O 0.633 -0.661 3.511", "Hf -2.676 -0.017 2.468", "O -0.809 3.442 -1.030", "Hf -0.083 2.563 -2.685", "Hf -2.593 0.222 -2.689", "Hf -0.164 2.815 2.472", "Hf 2.504 2.815 0.002", "Hf -2.518 2.810 0.006", "Hf -0.079 -2.721 -2.684"]}, "run_times": ["r²SCAN+rVV10 relaxation of the unit cell in our DFT code, with starts or steps proposed by the learned potential PET-MAD, and its Berry phases, 2 runs (12 atoms): 72 to 73 s each on 8 vCPUs (AMD EPYC).", "r²SCAN+rVV10 relaxations and elastic bands of a clean wall in our DFT code, with starts or steps proposed by the learned potential PET-MAD and a rough term for long-range fields (108 atoms): 2,354 s on 16 vCPUs (AMD EPYC).", "r²SCAN+rVV10 single points in our DFT code, with a search for lower electronic states, 3 runs (108 to 216 atoms): 1,049 to 4,318 s each on 16 vCPUs (AMD EPYC, Intel Xeon).", "r²SCAN+rVV10 relaxations and elastic bands of the clean wall in the defect's cell, in our DFT code, with starts or steps proposed by the learned potential PET-MAD (216 atoms): 4,756 s on 32 vCPUs (AMD EPYC).", "r²SCAN+rVV10 relaxations of the defect with the wall at one place, in our DFT code, with starts or steps proposed by the learned potential PET-MAD, 6 runs (216 atoms): 303 to 965 s each on 16 vCPUs (AMD EPYC, Intel Xeon).", "r²SCAN+rVV10 relaxations in our DFT code, where the defect's forms at the wall's places differed, from each other's: 27 s on 16 vCPUs (Intel Xeon).", "a search by the learned potential PET-MAD for forms of the defect with one anion moved far, and r²SCAN+rVV10 relaxations in our DFT code of any low ones, 6 runs: 131 to 1,109 s each on 16 vCPUs (AMD EPYC, Intel Xeon).", "r²SCAN+rVV10 elastic bands of one step of the wall, in our DFT code, with starts or steps proposed by the learned potential PET-MAD, 3 runs (216 atoms): 2,524 to 3,119 s each on 16 vCPUs (AMD EPYC, Intel Xeon).", "r²SCAN relaxation of the unit cell in our DFT code, with starts or steps proposed by the learned potential PET-MAD, and its Berry phases, 2 runs (12 atoms): 61 to 86 s each on 8 vCPUs (AMD EPYC).", "r²SCAN single points in our DFT code, with a search for lower electronic states, 2 runs (216 atoms): 2,198 to 3,472 s each on 16 vCPUs (Intel Xeon).", "PBEsol relaxation of the unit cell in our DFT code, with starts or steps proposed by the learned potential PET-MAD, and its Berry phases, 2 runs (12 atoms): 63 to 69 s each on 8 vCPUs (AMD EPYC).", "PBEsol single points in our DFT code, with a search for lower electronic states, 2 runs (216 atoms): 446 to 700 s each on 16 vCPUs (AMD EPYC).", "LDA relaxation of the unit cell in our DFT code, with starts or steps proposed by the learned potential PET-MAD, and its Berry phases, 2 runs (12 atoms): 55 to 124 s each on 8 vCPUs (AMD EPYC).", "LDA single points in our DFT code, with a search for lower electronic states, 2 runs (216 atoms): 592 to 1,908 s each on 16 vCPUs (Intel Xeon).", "HSE06 relaxation of the unit cell in our DFT code, with starts or steps proposed by the learned potential PET-MAD, 2 runs (12 atoms): 63 to 126 s each on 8 vCPUs (AMD EPYC).", "HSE06 single points in our DFT code, with a search for lower electronic states, 2 runs (216 atoms): 176 to 314 s each on one H100."]}